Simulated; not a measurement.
{"formula": "ZrTi3In2N2", "space_group": "P3m1", "property": "orbital make-up of the electronic states", "method": {"name": "r²SCAN, with Löwdin's projections of the states", "program": "our DFT code", "known_error": "In our tests on 61 crystals, our DFT code and VASP agreed within 0.05 eV on a centre and 1 point on a share nine times in ten, but another choice of orbitals often changes a share by 10 to 60% of itself, and typically moves a centre by 0.1 eV, or by 0.3 for an early metal's d and 0.7 for a metal's p."}, "notes": ["Our DFT code projects the states on free atoms' orbitals, made orthogonal by Löwdin's method, and our own script averages over energy, so counts and shares are approximate.", "A shell's centre is the mean energy of the middle 80% of its filled states, over all its element's atoms, and its marks are the means around their 10% and 90% points. Its count includes its share of the bonds, so a formally empty shell has one too.", "What a shell has below the lowest energy that is counted, as in the 2s bands of N, O and F, is left out, so its count can be short.", "Energies are from the Fermi level, and states are counted down to −12 eV, or −17 for In 5s. A shell may have gaps between its marks, so its centre is a mean and needn't be a level. Weight in a distant band can pull a mark far out, and the centre too.", "Densities of states are of both spins, and are converged to about 5%, except beside narrow peaks and in dips. Those at the Fermi level are averaged over about 0.1 eV, so beside a steep edge they take in its tail.", "The rest of the states lies in shells that aren't named, such as most elements' outer s, or in no orbital, as between the atoms. Most metals' empty p shells aren't projected on, so their neighbours' counts and shares take in part of that weight.", "These states are calculated without spin–orbit coupling, which would split In 5p."], "values": {"filled_shells": {"Zr 4d": {"electrons_per_atom": 2.9, "centre_eV": -2.56, "lower_mark_eV": -6.0, "upper_mark_eV": -0.5}, "Ti 3d": {"electrons_per_atom": 2.7, "centre_eV": -2.57, "lower_mark_eV": -6.0, "upper_mark_eV": -0.4}, "In 5s": {"electrons_per_atom": 1.1, "centre_eV": -5.87, "lower_mark_eV": -9.0, "upper_mark_eV": -2.4}, "In 5p": {"electrons_per_atom": 2.3, "centre_eV": -3.14, "lower_mark_eV": -7.3, "upper_mark_eV": -1.2}, "N 2p": {"electrons_per_atom": 4.1, "centre_eV": -5.57, "lower_mark_eV": -6.6, "upper_mark_eV": -4.6}}, "states_at_the_fermi_level_per_eV_per_atom": 0.45, "mean_states_per_eV_per_atom_in_ranges_from_the_fermi_level": {"−1.5 to 0 eV": 0.44, "−0.3 to 0 eV": 0.45, "0 to 0.3 eV": 0.51, "0 to 1.5 eV": 0.7}, "shares_at_the_fermi_level_percent": {"Ti 3d": 73, "Zr 4d": 14, "In 5p": 7, "N 2p": 2, "In 5s": 1, "the rest": 4}, "states_at_the_fermi_level_per_eV_per_atom_of_its_element": {"Zr 4d": 0.48, "Ti 3d": 0.87, "In 5s": 0.012, "In 5p": 0.13, "N 2p": 0.035}}, "structure": {"cell": {"a": 3.129, "c": 14.26}, "sites": [["Zr", "1a", 0, 0, 0], ["Ti", "1a", 0, 0, 0.3456], ["Ti", "1b", "1/3", "2/3", 0.4963], ["Ti", "1b", "1/3", "2/3", 0.8295], ["In", "1a", 0, 0, 0.663], ["In", "1b", "1/3", "2/3", 0.1788], ["N", "1c", "2/3", "1/3", 0.4208], ["N", "1c", "2/3", "1/3", 0.9025]], "relaxed_in": "r²SCAN", "starting_structure": "a calculated one, made by putting other elements into a structure from the Materials Project or the Crystallography Open Database and relaxing it with the learned potential PET-OMat"}, "ground_state": {"method": "r²SCAN", "program": "our DFT code", "energy_above_hull_meV_per_atom": 20, "magnetic_order": "none"}, "notes_on_the_results": {"notes": ["Within 1.5 eV of the Fermi level the density of states, per eV and atom and averaged over about 0.1 eV, is highest (0.93) at +1.15 eV. Within 1.5 eV of the Fermi level it is lowest (0.25) at −0.45 eV."]}, "run_times": {"this_property": ["Our DFT code, r²SCAN single point with density of states (8 atoms, 507 k-points, 2,880-point k-mesh for the density of states): 21 s on 16 vCPUs (AMD EPYC)."]}}